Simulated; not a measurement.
{"material": "amorphous Hf₀.₆Ta₀.₄O₂.₂ on GaN", "family": "amorphous insulators on GaN and silicon carbide", "design": {"channel": "GaN", "host": "Hf", "guest": "Ta", "share": 0.4, "nitrogen": 0}, "what": "one periodic stack of amorphous Hf₀.₆Ta₀.₄O₂.₂ and GaN(0001), with two interfaces", "formula": "Ga120Hf18Ta12H18N120O75", "method": "Quenched from the melt with the learned potential PET-MAD, and partly relaxed in r²SCAN with the channel's inner planes held. The barriers use this stack's line-up, HSE06 edges for the channel, and dielectric-dependent PBE0 edges for the vibrating glass. The channel is two mirrored halves, whose backs are capped with hydrogen and face each other across a gap.", "check_against_measurements": {"summary": "Barriers for holes were compared with 18 photoemission values from three groups, mostly of simple oxides on GaN. A change of insulator within one group's values was 0.63 eV off, against 1.03 eV for predicting no change, but among the metal oxides alone it was hardly better than predicting no change. Barriers for electrons failed the same check (1.6 eV off, no better than no change), and oxynitrides, the interface's own dipole and the other properties are unchecked.", "properties": {"barrier for holes": {"bar": "missed, with an error in a change of 0.63 eV, where 0.5 was allowed and predicting no change gives 1.03", "least_change_taken_as_resolved": "0.65 eV"}}, "failed": {"barrier for electrons": "an error in a change of 1.63 eV, against a bar of 0.50 and 1.60 for predicting no change"}}, "known_limit": "Against 12 measured cases on GaN and SiC, ten of this method's conduction edges were within about 0.8 eV, as often high as low. MgO's was about 3 eV too low, and that of an oxide of Al and Ti 1.5 eV too high. So a change in the barrier for electrons between insulators was no better than predicting none.", "caveats": ["By our own rule, a cell is partly crystallised if its cations' strongest Bragg peak is over half a perfect crystal's. Glassy ones have 0.15 to 0.4 of it, and some lie between.", "The hybrid's gaps of these glasses can miss those of real films by about 2 eV either way. Silica's is 9.9 eV against a measured 8.9 (Afanas'ev and Stesmans, 2000), and MgO's barriers on GaN are 2.3 eV for holes and 0.1 for electrons, against a measured 1.2 and 2.8 (Supardan and colleagues, 2019)."], "against_photoemission": "This very pair wasn't compared. In the check's HfO₂ on GaN, the barrier for holes is 0.31 eV above the median of 2 series of measurements (whose values span 1.3 eV). This design may miss by another amount.", "quench_ps": 13.8, "partly_crystallised": false, "strongest_bragg_peak_of_the_cations": 0.272, "barriers_ev": {"electrons": 2.229, "holes": 0.526}, "r2scan_gap_at_one_k_point_ev": 2.103, "largest_force_left_ev_angstrom": 0.108, "structure_from_learned_potential": {"lattice_angstrom": [[9.567, 5.524, 0.0], [-9.567, 5.524, 0.0], [0.0, 0.0, 44.68]], "sites_fractional": [["Ga", 0.004, 0.5014, 0.6266], ["Ga", 0.1674, 0.8368, 0.6296], ["Ga", 0.0026, 0.0044, 0.6277], ["Ga", 0.1741, 0.3412, 0.6275], ["Ga", 0.335, 0.6706, 0.6297], ["Ga", 0.332, 0.1656, 0.6279], ["Ga", 0.5042, 0.5078, 0.6297], ["Ga", 0.6713, 0.8361, 0.6278], ["Ga", 0.4982, 0.0031, 0.6301], ["Ga", 0.6692, 0.3359, 0.6211], ["Ga", 0.837, 0.6708, 0.6262], ["Ga", 0.8365, 0.1697, 0.6272], ["N", 0.1683, 0.6702, 0.6143], ["N", 0.3342, 0.0027, 0.6131], ["N", 0.1692, 0.1712, 0.6134], ["N", 0.3393, 0.5061, 0.6135], ["N", 0.5035, 0.8384, 0.6153], ["N", 0.5009, 0.337, 0.6154], ["N", 0.6677, 0.6688, 0.6129], ["N", 0.8357, 0.0034, 0.6132], ["N", 0.6678, 0.1679, 0.6138], ["N", 0.8369, 0.5013, 0.6126], ["N", 0.003, 0.8388, 0.6135], ["N", 0.0042, 0.3341, 0.6131], ["Ga", 0.1678, 0.668, 0.5704], ["Ga", 0.3332, 0.9999, 0.5701], ["Ga", 0.1666, 0.1671, 0.5699], ["Ga", 0.3342, 0.5013, 0.5701], ["Ga", 0.5002, 0.8338, 0.5709], ["Ga", 0.4981, 0.3339, 0.5697], ["Ga", 0.6661, 0.6668, 0.5697], ["Ga", 0.8337, 0.9999, 0.5697], ["Ga", 0.6662, 0.1646, 0.5693], ["Ga", 0.8353, 0.5015, 0.5686], ["Ga", 0.0015, 0.8349, 0.57], ["Ga", 0.001, 0.3331, 0.5696], ["N", 0.0, 0.5, 0.5555], ["N", 0.1667, 0.8333, 0.5555], ["N", 0.0, 0.0, 0.5555], ["N", 0.1667, 0.3333, 0.5555], ["N", 0.3333, 0.6667, 0.5555], ["N", 0.3333, 0.1667, 0.5555], ["N", 0.5, 0.5, 0.5555], ["N", 0.6667, 0.8333, 0.5555], ["N", 0.5, 0.0, 0.5555], ["N", 0.6667, 0.3333, 0.5555], ["N", 0.8333, 0.6667, 0.5555], ["N", 0.8333, 0.1667, 0.5555], ["Ga", 0.0, 0.5, 0.5117], ["Ga", 0.1667, 0.8333, 0.5117], ["Ga", 0.0, 0.0, 0.5117], ["Ga", 0.1667, 0.3333, 0.5117], ["Ga", 0.3333, 0.6667, 0.5117], ["Ga", 0.3333, 0.1667, 0.5117], ["Ga", 0.5, 0.5, 0.5117], ["Ga", 0.6667, 0.8333, 0.5117], ["Ga", 0.5, 0.0, 0.5117], ["Ga", 0.6667, 0.3333, 0.5117], ["Ga", 0.8333, 0.6667, 0.5117], ["Ga", 0.8333, 0.1667, 0.5117], ["N", 0.1667, 0.6667, 0.4974], ["N", 0.3333, 1.0, 0.4974], ["N", 0.1667, 0.1667, 0.4974], ["N", 0.3333, 0.5, 0.4974], ["N", 0.5, 0.8333, 0.4974], ["N", 0.5, 0.3333, 0.4974], ["N", 0.6667, 0.6667, 0.4974], ["N", 0.8333, 1.0, 0.4974], ["N", 0.6667, 0.1667, 0.4974], ["N", 0.8333, 0.5, 0.4974], ["N", 0.0, 0.8333, 0.4974], ["N", 1.0, 0.3333, 0.4974], ["Ga", 0.1667, 0.6667, 0.4536], ["Ga", 0.3333, 1.0, 0.4536], ["Ga", 0.1667, 0.1667, 0.4536], ["Ga", 0.3333, 0.5, 0.4536], ["Ga", 0.5, 0.8333, 0.4536], ["Ga", 0.5, 0.3333, 0.4536], ["Ga", 0.6667, 0.6667, 0.4536], ["Ga", 0.8333, 1.0, 0.4536], ["Ga", 0.6667, 0.1667, 0.4536], ["Ga", 0.8333, 0.5, 0.4536], ["Ga", 0.0, 0.8333, 0.4536], ["Ga", 1.0, 0.3333, 0.4536], ["N", 0.0, 0.5, 0.4393], ["N", 0.1667, 0.8333, 0.4393], ["N", 0.0, 0.0, 0.4393], ["N", 0.1667, 0.3333, 0.4393], ["N", 0.3333, 0.6667, 0.4393], ["N", 0.3333, 0.1667, 0.4393], ["N", 0.5, 0.5, 0.4393], ["N", 0.6667, 0.8333, 0.4393], ["N", 0.5, 0.0, 0.4393], ["N", 0.6667, 0.3333, 0.4393], ["N", 0.8333, 0.6667, 0.4393], ["N", 0.8333, 0.1667, 0.4393], ["Ga", 0.0, 0.5, 0.3955], ["Ga", 0.1667, 0.8333, 0.3955], ["Ga", 0.0, 0.0, 0.3955], ["Ga", 0.1667, 0.3333, 0.3955], ["Ga", 0.3333, 0.6667, 0.3955], ["Ga", 0.3333, 0.1667, 0.3955], ["Ga", 0.5, 0.5, 0.3955], ["Ga", 0.6667, 0.8333, 0.3955], ["Ga", 0.5, 0.0, 0.3955], ["Ga", 0.6667, 0.3333, 0.3955], ["Ga", 0.8333, 0.6667, 0.3955], ["Ga", 0.8333, 0.1667, 0.3955], ["N", 0.1667, 0.6667, 0.3811], ["N", 0.3333, 1.0, 0.3811], ["N", 0.1667, 0.1667, 0.3811], ["N", 0.3333, 0.5, 0.3811], ["N", 0.5, 0.8333, 0.3811], ["N", 0.5, 0.3333, 0.3811], ["N", 0.6667, 0.6667, 0.3811], ["N", 0.8333, 1.0, 0.3811], ["N", 0.6667, 0.1667, 0.3811], ["N", 0.8333, 0.5, 0.3811], ["N", 0.0, 0.8333, 0.3811], ["N", 1.0, 0.3333, 0.3811], ["H", 0.3333, 1.0, 0.3583], ["H", 0.1667, 0.1667, 0.3583], ["H", 0.3333, 0.5, 0.3583], ["H", 0.5, 0.8333, 0.3583], ["H", 0.6667, 0.6667, 0.3583], ["H", 0.6667, 0.1667, 0.3583], ["H", 0.8333, 0.5, 0.3583], ["H", 0.0, 0.8333, 0.3583], ["H", 1.0, 0.3333, 0.3583], ["Ga", 0.9981, 0.4925, 0.0016], ["Ga", 0.1686, 0.8307, 0.0002], ["Ga", 0.0056, 0.9946, 0.9989], ["Ga", 0.1629, 0.3273, 0.0012], ["Ga", 0.3306, 0.661, 0.9999], ["Ga", 0.3316, 0.1695, 0.9991], ["Ga", 0.4985, 0.4935, 0.9968], ["Ga", 0.6661, 0.8293, 0.0071], ["Ga", 0.4998, 0.002, 0.0019], ["Ga", 0.6639, 0.3328, 0.0002], ["Ga", 0.8423, 0.6654, 0.9979], ["Ga", 0.8289, 0.162, 0.003], ["N", 0.1654, 0.662, 0.0145], ["N", 0.3317, 0.0018, 0.0142], ["N", 0.1634, 0.1622, 0.0151], ["N", 0.3334, 0.496, 0.0131], ["N", 0.4993, 0.8309, 0.0148], ["N", 0.4978, 0.3321, 0.0146], ["N", 0.6694, 0.6622, 0.012], ["N", 0.8361, 0.9952, 0.014], ["N", 0.6649, 0.1666, 0.0153], ["N", 0.8333, 0.4984, 0.0148], ["N", 0.0017, 0.8297, 0.0146], ["N", 0.9976, 0.3271, 0.0162], ["Ga", 0.1662, 0.6661, 0.0581], ["Ga", 0.3324, 0.0009, 0.0579], ["Ga", 0.1666, 0.1659, 0.0582], ["Ga", 0.3338, 0.4993, 0.0574], ["Ga", 0.4984, 0.833, 0.059], ["Ga", 0.4993, 0.3329, 0.0578], ["Ga", 0.6672, 0.6633, 0.0578], ["Ga", 0.8359, 0.0007, 0.0588], ["Ga", 0.6663, 0.1676, 0.0587], ["Ga", 0.8333, 0.4999, 0.058], ["Ga", 0.0002, 0.8327, 0.0579], ["Ga", 0.0005, 0.3333, 0.059], ["N", 0.0, 0.5, 0.0725], ["N", 0.1667, 0.8333, 0.0725], ["N", 0.0, 0.0, 0.0725], ["N", 0.1667, 0.3333, 0.0725], ["N", 0.3333, 0.6667, 0.0725], ["N", 0.3333, 0.1667, 0.0725], ["N", 0.5, 0.5, 0.0725], ["N", 0.6667, 0.8333, 0.0725], ["N", 0.5, 0.0, 0.0725], ["N", 0.6667, 0.3333, 0.0725], ["N", 0.8333, 0.6667, 0.0725], ["N", 0.8333, 0.1667, 0.0725], ["Ga", 0.0, 0.5, 0.1163], ["Ga", 0.1667, 0.8333, 0.1163], ["Ga", 0.0, 0.0, 0.1163], ["Ga", 0.1667, 0.3333, 0.1163], ["Ga", 0.3333, 0.6667, 0.1163], ["Ga", 0.3333, 0.1667, 0.1163], ["Ga", 0.5, 0.5, 0.1163], ["Ga", 0.6667, 0.8333, 0.1163], ["Ga", 0.5, 0.0, 0.1163], ["Ga", 0.6667, 0.3333, 0.1163], ["Ga", 0.8333, 0.6667, 0.1163], ["Ga", 0.8333, 0.1667, 0.1163], ["N", 0.1667, 0.6667, 0.1306], ["N", 0.3333, 1.0, 0.1306], ["N", 0.1667, 0.1667, 0.1306], ["N", 0.3333, 0.5, 0.1306], ["N", 0.5, 0.8333, 0.1306], ["N", 0.5, 0.3333, 0.1306], ["N", 0.6667, 0.6667, 0.1306], ["N", 0.8333, 1.0, 0.1306], ["N", 0.6667, 0.1667, 0.1306], ["N", 0.8333, 0.5, 0.1306], ["N", 0.0, 0.8333, 0.1306], ["N", 1.0, 0.3333, 0.1306], ["Ga", 0.1667, 0.6667, 0.1744], ["Ga", 0.3333, 1.0, 0.1744], ["Ga", 0.1667, 0.1667, 0.1744], ["Ga", 0.3333, 0.5, 0.1744], ["Ga", 0.5, 0.8333, 0.1744], ["Ga", 0.5, 0.3333, 0.1744], ["Ga", 0.6667, 0.6667, 0.1744], ["Ga", 0.8333, 1.0, 0.1744], ["Ga", 0.6667, 0.1667, 0.1744], ["Ga", 0.8333, 0.5, 0.1744], ["Ga", 0.0, 0.8333, 0.1744], ["Ga", 1.0, 0.3333, 0.1744], ["N", 0.0, 0.5, 0.1887], ["N", 0.1667, 0.8333, 0.1887], ["N", 0.0, 0.0, 0.1887], ["N", 0.1667, 0.3333, 0.1887], ["N", 0.3333, 0.6667, 0.1887], ["N", 0.3333, 0.1667, 0.1887], ["N", 0.5, 0.5, 0.1887], ["N", 0.6667, 0.8333, 0.1887], ["N", 0.5, 0.0, 0.1887], ["N", 0.6667, 0.3333, 0.1887], ["N", 0.8333, 0.6667, 0.1887], ["N", 0.8333, 0.1667, 0.1887], ["Ga", 0.0, 0.5, 0.2325], ["Ga", 0.1667, 0.8333, 0.2325], ["Ga", 0.0, 0.0, 0.2325], ["Ga", 0.1667, 0.3333, 0.2325], ["Ga", 0.3333, 0.6667, 0.2325], ["Ga", 0.3333, 0.1667, 0.2325], ["Ga", 0.5, 0.5, 0.2325], ["Ga", 0.6667, 0.8333, 0.2325], ["Ga", 0.5, 0.0, 0.2325], ["Ga", 0.6667, 0.3333, 0.2325], ["Ga", 0.8333, 0.6667, 0.2325], ["Ga", 0.8333, 0.1667, 0.2325], ["N", 0.1667, 0.6667, 0.2468], ["N", 0.3333, 1.0, 0.2468], ["N", 0.1667, 0.1667, 0.2468], ["N", 0.3333, 0.5, 0.2468], ["N", 0.5, 0.8333, 0.2468], ["N", 0.5, 0.3333, 0.2468], ["N", 0.6667, 0.6667, 0.2468], ["N", 0.8333, 1.0, 0.2468], ["N", 0.6667, 0.1667, 0.2468], ["N", 0.8333, 0.5, 0.2468], ["N", 0.0, 0.8333, 0.2468], ["N", 1.0, 0.3333, 0.2468], ["H", 0.3333, 1.0, 0.2697], ["H", 0.1667, 0.1667, 0.2697], ["H", 0.3333, 0.5, 0.2697], ["H", 0.5, 0.8333, 0.2697], ["H", 0.6667, 0.6667, 0.2697], ["H", 0.6667, 0.1667, 0.2697], ["H", 0.8333, 0.5, 0.2697], ["H", 0.0, 0.8333, 0.2697], ["H", 1.0, 0.3333, 0.2697], ["O", 0.3053, 0.1592, 0.6694], ["Hf", 0.4085, 0.9717, 0.7691], ["Hf", 0.3113, 0.4397, 0.8584], ["O", 0.8078, 0.1405, 0.9618], ["Ta", 0.1596, 0.0602, 0.8181], ["O", 0.5426, 0.6795, 0.7207], ["O", 0.6751, 0.978, 0.7223], ["O", 0.2291, 0.8077, 0.784], ["O", 0.6442, 0.3814, 0.815], ["Ta", 0.9501, 0.2696, 0.9389], ["O", 0.6821, 0.7113, 0.7744], ["O", 0.3357, 0.6803, 0.9592], ["O", 0.3333, 0.6542, 0.67], ["O", 0.279, 0.5196, 0.8173], ["O", 0.5129, 0.5086, 0.8313], ["Ta", 0.6294, 0.8327, 0.7508], ["O", 0.2227, 0.2372, 0.8334], ["Hf", 0.8294, 0.0115, 0.6953], ["O", 0.9839, 0.9748, 0.8425], ["O", 0.3122, 0.8424, 0.7267], ["O", 0.8098, 0.2839, 0.7681], ["Hf", 0.3685, 0.2337, 0.7493], ["O", 0.0036, 0.9107, 0.7868], ["Hf", 0.9872, 0.4855, 0.8734], ["O", 0.8241, 0.5877, 0.7792], ["O", 0.1232, 0.4179, 0.8714], ["O", 0.0401, 0.9839, 0.9584], ["O", 0.3161, 0.2147, 0.9597], ["O", 0.2554, 0.5453, 0.736], ["Hf", 0.219, 0.4341, 0.7763], ["O", 0.9912, 0.459, 0.6665], ["Ta", 0.5073, 0.835, 0.867], ["O", 0.0109, 0.0432, 0.6695], ["O", 0.1173, 0.5461, 0.7822], ["O", 0.8777, 0.3461, 0.911], ["O", 0.8939, 0.6708, 0.9575], ["Hf", 0.5927, 0.5031, 0.7914], ["O", 0.0302, 0.7526, 0.7399], ["O", 0.0536, 0.2455, 0.7824], ["O", 0.9852, 0.4853, 0.7279], ["O", 0.9707, 0.4429, 0.9616], ["Hf", 0.0608, 0.8197, 0.9256], ["Hf", 0.1554, 0.6702, 0.7452], ["O", 0.4895, 0.9914, 0.9612], ["Hf", 0.3261, 0.9845, 0.6957], ["O", 0.1711, 0.0243, 0.9065], ["Hf", 0.7066, 0.6704, 0.6934], ["Ta", 0.9217, 0.3384, 0.6979], ["O", 0.8298, 0.6534, 0.6657], ["O", 0.7909, 0.3875, 0.8582], ["O", 0.506, 0.4965, 0.956], ["O", 0.3909, 0.6438, 0.8712], ["Ta", 0.4824, 0.3731, 0.924], ["O", 0.7718, 0.987, 0.7766], ["Hf", 0.6344, 0.4575, 0.8591], ["Hf", 0.6349, 0.2042, 0.8344], ["O", 0.527, 0.0307, 0.867], ["Ta", 0.8434, 0.8341, 0.8644], ["O", 0.5504, 0.093, 0.7979], ["Hf", 0.7773, 0.4318, 0.7455], ["Hf", 0.2291, 0.6794, 0.8173], ["O", 0.6619, 0.3596, 0.9602], ["Ta", 0.3715, 0.8406, 0.9382], ["O", 0.8304, 0.8541, 0.7254], ["O", 0.7164, 0.8455, 0.6685], ["O", 0.4822, 0.0255, 0.6697], ["O", 0.6791, 0.4629, 0.9068], ["O", 0.3109, 0.3403, 0.7188], ["O", 0.5046, 0.854, 0.9102], ["O", 0.9936, 0.1567, 0.9145], ["O", 0.9978, 0.2097, 0.7116], ["O", 0.2835, 0.3106, 0.9094], ["Ta", 0.8592, 0.1719, 0.7886], ["O", 0.4562, 0.1927, 0.9158], ["O", 0.2095, 0.3568, 0.669], ["O", 0.3857, 0.4038, 0.7759], ["O", 0.7921, 0.6615, 0.8496], ["O", 0.418, 0.825, 0.8304], ["O", 0.9006, 0.8272, 0.9023], ["O", 0.29, 0.1005, 0.7842], ["O", 0.8272, 0.1639, 0.6687], ["Ta", 0.8936, 0.7696, 0.76], ["O", 0.4414, 0.1076, 0.7351], ["O", 0.1976, 0.0772, 0.7217], ["O", 0.4856, 0.4672, 0.8857], ["O", 0.4783, 0.827, 0.7685], ["O", 0.5765, 0.3628, 0.7567], ["O", 0.1764, 0.8555, 0.6695], ["O", 0.5205, 0.532, 0.6716], ["O", 0.7477, 0.3085, 0.7073], ["O", 0.0879, 0.6445, 0.846], ["O", 0.6883, 0.8626, 0.8612], ["Hf", 0.3677, 0.0634, 0.8819], ["O", 0.7605, 0.585, 0.7248], ["O", 0.1166, 0.2933, 0.9608], ["Ta", 0.172, 0.1868, 0.6926], ["Ta", 0.1547, 0.1535, 0.9322], ["O", 0.2678, 0.8634, 0.905], ["O", 0.1928, 0.8297, 0.9593], ["O", 0.9949, 0.6252, 0.9068], ["Hf", 0.3616, 0.5396, 0.6983], ["Hf", 0.8292, 0.4843, 0.9356], ["O", 0.8101, 0.1791, 0.8275], ["O", 0.4946, 0.2408, 0.8581], ["O", 0.2413, 0.9936, 0.8436]]}, "structure_after_r2scan": {"lattice_angstrom": [[9.567, 5.524, 0.0], [-9.567, 5.524, 0.0], [0.0, 0.0, 44.68]], "sites_fractional": [["Ga", 0.0029, 0.5007, 0.6267], ["Ga", 0.1664, 0.8359, 0.6297], ["Ga", 0.0015, 0.0039, 0.6277], ["Ga", 0.1728, 0.3403, 0.6275], ["Ga", 0.3339, 0.6696, 0.6297], ["Ga", 0.3305, 0.1647, 0.6281], ["Ga", 0.5031, 0.5072, 0.6296], ["Ga", 0.6704, 0.8356, 0.6277], ["Ga", 0.4971, 0.0025, 0.63], ["Ga", 0.6685, 0.3357, 0.6218], ["Ga", 0.8362, 0.6702, 0.6261], ["Ga", 0.8352, 0.1691, 0.6272], ["N", 0.1674, 0.6694, 0.6142], ["N", 0.333, 0.0021, 0.6131], ["N", 0.1682, 0.1707, 0.6133], ["N", 0.3384, 0.5054, 0.6134], ["N", 0.5025, 0.8377, 0.6152], ["N", 0.5, 0.3362, 0.6153], ["N", 0.6669, 0.6684, 0.6128], ["N", 0.835, 0.0032, 0.6131], ["N", 0.6668, 0.1677, 0.6137], ["N", 0.8362, 0.5009, 0.6126], ["N", 0.0023, 0.8386, 0.6135], ["N", 0.0032, 0.3335, 0.613], ["Ga", 0.1677, 0.668, 0.5705], ["Ga", 0.333, 0.9998, 0.5702], ["Ga", 0.1665, 0.1671, 0.57], ["Ga", 0.3341, 0.5012, 0.5702], ["Ga", 0.5, 0.8337, 0.571], ["Ga", 0.4981, 0.3339, 0.5699], ["Ga", 0.6661, 0.6669, 0.5698], ["Ga", 0.8337, 1.0, 0.5698], ["Ga", 0.6661, 0.1647, 0.5695], ["Ga", 0.8351, 0.5013, 0.5689], ["Ga", 0.0014, 0.8349, 0.5701], ["Ga", 0.0009, 0.333, 0.5697], ["N", 0.0, 0.5, 0.5555], ["N", 0.1667, 0.8333, 0.5555], ["N", 0.0, 0.0, 0.5555], ["N", 0.1667, 0.3333, 0.5555], ["N", 0.3333, 0.6667, 0.5555], ["N", 0.3333, 0.1667, 0.5555], ["N", 0.5, 0.5, 0.5555], ["N", 0.6667, 0.8333, 0.5555], ["N", 0.5, 0.0, 0.5555], ["N", 0.6667, 0.3333, 0.5555], ["N", 0.8333, 0.6667, 0.5555], ["N", 0.8333, 0.1667, 0.5555], ["Ga", 0.0, 0.5, 0.5117], ["Ga", 0.1667, 0.8333, 0.5117], ["Ga", 0.0, 0.0, 0.5117], ["Ga", 0.1667, 0.3333, 0.5117], ["Ga", 0.3333, 0.6667, 0.5117], ["Ga", 0.3333, 0.1667, 0.5117], ["Ga", 0.5, 0.5, 0.5117], ["Ga", 0.6667, 0.8333, 0.5117], ["Ga", 0.5, 0.0, 0.5117], ["Ga", 0.6667, 0.3333, 0.5117], ["Ga", 0.8333, 0.6667, 0.5117], ["Ga", 0.8333, 0.1667, 0.5117], ["N", 0.1667, 0.6667, 0.4974], ["N", 0.3333, 1.0, 0.4974], ["N", 0.1667, 0.1667, 0.4974], ["N", 0.3333, 0.5, 0.4974], ["N", 0.5, 0.8333, 0.4974], ["N", 0.5, 0.3333, 0.4974], ["N", 0.6667, 0.6667, 0.4974], ["N", 0.8333, 1.0, 0.4974], ["N", 0.6667, 0.1667, 0.4974], ["N", 0.8333, 0.5, 0.4974], ["N", 0.0, 0.8333, 0.4974], ["N", 1.0, 0.3333, 0.4974], ["Ga", 0.1667, 0.6667, 0.4536], ["Ga", 0.3333, 1.0, 0.4536], ["Ga", 0.1667, 0.1667, 0.4536], ["Ga", 0.3333, 0.5, 0.4536], ["Ga", 0.5, 0.8333, 0.4536], ["Ga", 0.5, 0.3333, 0.4536], ["Ga", 0.6667, 0.6667, 0.4536], ["Ga", 0.8333, 1.0, 0.4536], ["Ga", 0.6667, 0.1667, 0.4536], ["Ga", 0.8333, 0.5, 0.4536], ["Ga", 0.0, 0.8333, 0.4536], ["Ga", 1.0, 0.3333, 0.4536], ["N", 0.0, 0.5, 0.4393], ["N", 0.1667, 0.8333, 0.4393], ["N", 0.0, 0.0, 0.4393], ["N", 0.1667, 0.3333, 0.4393], ["N", 0.3333, 0.6667, 0.4393], ["N", 0.3333, 0.1667, 0.4393], ["N", 0.5, 0.5, 0.4393], ["N", 0.6667, 0.8333, 0.4393], ["N", 0.5, 0.0, 0.4393], ["N", 0.6667, 0.3333, 0.4393], ["N", 0.8333, 0.6667, 0.4393], ["N", 0.8333, 0.1667, 0.4393], ["Ga", 0.0, 0.5, 0.3955], ["Ga", 0.1667, 0.8333, 0.3955], ["Ga", 0.0, 0.0, 0.3955], ["Ga", 0.1667, 0.3333, 0.3955], ["Ga", 0.3333, 0.6667, 0.3955], ["Ga", 0.3333, 0.1667, 0.3955], ["Ga", 0.5, 0.5, 0.3955], ["Ga", 0.6667, 0.8333, 0.3955], ["Ga", 0.5, 0.0, 0.3955], ["Ga", 0.6667, 0.3333, 0.3955], ["Ga", 0.8333, 0.6667, 0.3955], ["Ga", 0.8333, 0.1667, 0.3955], ["N", 0.1667, 0.6667, 0.3811], ["N", 0.3333, 1.0, 0.3811], ["N", 0.1667, 0.1667, 0.3811], ["N", 0.3333, 0.5, 0.3811], ["N", 0.5, 0.8333, 0.3811], ["N", 0.5, 0.3333, 0.3811], ["N", 0.6667, 0.6667, 0.3811], ["N", 0.8333, 1.0, 0.3811], ["N", 0.6667, 0.1667, 0.3811], ["N", 0.8333, 0.5, 0.3811], ["N", 0.0, 0.8333, 0.3811], ["N", 1.0, 0.3333, 0.3811], ["H", 0.3333, 1.0, 0.3583], ["H", 0.1667, 0.1667, 0.3583], ["H", 0.3333, 0.5, 0.3583], ["H", 0.5, 0.8333, 0.3583], ["H", 0.6667, 0.6667, 0.3583], ["H", 0.6667, 0.1667, 0.3583], ["H", 0.8333, 0.5, 0.3583], ["H", 0.0, 0.8333, 0.3583], ["H", 1.0, 0.3333, 0.3583], ["Ga", 0.9975, 0.4932, 0.0011], ["Ga", 0.1676, 0.8312, 0.9999], ["Ga", 0.0047, 0.9952, 0.9989], ["Ga", 0.1617, 0.3276, 0.001], ["Ga", 0.3298, 0.6615, 0.9996], ["Ga", 0.3308, 0.17, 0.9988], ["Ga", 0.4981, 0.4942, 0.9968], ["Ga", 0.6658, 0.8302, 0.0064], ["Ga", 0.4988, 0.0023, 0.0014], ["Ga", 0.6635, 0.3332, 0.0001], ["Ga", 0.842, 0.666, 0.9974], ["Ga", 0.8284, 0.1627, 0.0028], ["N", 0.1648, 0.6625, 0.0144], ["N", 0.3311, 0.0022, 0.0141], ["N", 0.1631, 0.163, 0.0152], ["N", 0.3326, 0.4965, 0.013], ["N", 0.4987, 0.8313, 0.0146], ["N", 0.4973, 0.3325, 0.0146], ["N", 0.6692, 0.6631, 0.012], ["N", 0.8356, 0.9961, 0.014], ["N", 0.664, 0.1665, 0.0153], ["N", 0.8332, 0.4993, 0.0147], ["N", 0.0012, 0.8301, 0.0145], ["N", 0.9967, 0.3278, 0.0162], ["Ga", 0.166, 0.6662, 0.0579], ["Ga", 0.3322, 0.001, 0.0577], ["Ga", 0.1666, 0.1661, 0.0581], ["Ga", 0.3335, 0.4993, 0.0572], ["Ga", 0.4983, 0.8331, 0.0587], ["Ga", 0.4991, 0.3328, 0.0576], ["Ga", 0.6673, 0.6635, 0.0576], ["Ga", 0.8359, 0.0008, 0.0586], ["Ga", 0.666, 0.1676, 0.0585], ["Ga", 0.8334, 0.5001, 0.0578], ["Ga", 0.0001, 0.8326, 0.0577], ["Ga", 0.0004, 0.3335, 0.0589], ["N", 0.0, 0.5, 0.0725], ["N", 0.1667, 0.8333, 0.0725], ["N", 0.0, 0.0, 0.0725], ["N", 0.1667, 0.3333, 0.0725], ["N", 0.3333, 0.6667, 0.0725], ["N", 0.3333, 0.1667, 0.0725], ["N", 0.5, 0.5, 0.0725], ["N", 0.6667, 0.8333, 0.0725], ["N", 0.5, 0.0, 0.0725], ["N", 0.6667, 0.3333, 0.0725], ["N", 0.8333, 0.6667, 0.0725], ["N", 0.8333, 0.1667, 0.0725], ["Ga", 0.0, 0.5, 0.1163], ["Ga", 0.1667, 0.8333, 0.1163], ["Ga", 0.0, 0.0, 0.1163], ["Ga", 0.1667, 0.3333, 0.1163], ["Ga", 0.3333, 0.6667, 0.1163], ["Ga", 0.3333, 0.1667, 0.1163], ["Ga", 0.5, 0.5, 0.1163], ["Ga", 0.6667, 0.8333, 0.1163], ["Ga", 0.5, 0.0, 0.1163], ["Ga", 0.6667, 0.3333, 0.1163], ["Ga", 0.8333, 0.6667, 0.1163], ["Ga", 0.8333, 0.1667, 0.1163], ["N", 0.1667, 0.6667, 0.1306], ["N", 0.3333, 1.0, 0.1306], ["N", 0.1667, 0.1667, 0.1306], ["N", 0.3333, 0.5, 0.1306], ["N", 0.5, 0.8333, 0.1306], ["N", 0.5, 0.3333, 0.1306], ["N", 0.6667, 0.6667, 0.1306], ["N", 0.8333, 1.0, 0.1306], ["N", 0.6667, 0.1667, 0.1306], ["N", 0.8333, 0.5, 0.1306], ["N", 0.0, 0.8333, 0.1306], ["N", 1.0, 0.3333, 0.1306], ["Ga", 0.1667, 0.6667, 0.1744], ["Ga", 0.3333, 1.0, 0.1744], ["Ga", 0.1667, 0.1667, 0.1744], ["Ga", 0.3333, 0.5, 0.1744], ["Ga", 0.5, 0.8333, 0.1744], ["Ga", 0.5, 0.3333, 0.1744], ["Ga", 0.6667, 0.6667, 0.1744], ["Ga", 0.8333, 1.0, 0.1744], ["Ga", 0.6667, 0.1667, 0.1744], ["Ga", 0.8333, 0.5, 0.1744], ["Ga", 0.0, 0.8333, 0.1744], ["Ga", 1.0, 0.3333, 0.1744], ["N", 0.0, 0.5, 0.1887], ["N", 0.1667, 0.8333, 0.1887], ["N", 0.0, 0.0, 0.1887], ["N", 0.1667, 0.3333, 0.1887], ["N", 0.3333, 0.6667, 0.1887], ["N", 0.3333, 0.1667, 0.1887], ["N", 0.5, 0.5, 0.1887], ["N", 0.6667, 0.8333, 0.1887], ["N", 0.5, 0.0, 0.1887], ["N", 0.6667, 0.3333, 0.1887], ["N", 0.8333, 0.6667, 0.1887], ["N", 0.8333, 0.1667, 0.1887], ["Ga", 0.0, 0.5, 0.2325], ["Ga", 0.1667, 0.8333, 0.2325], ["Ga", 0.0, 0.0, 0.2325], ["Ga", 0.1667, 0.3333, 0.2325], ["Ga", 0.3333, 0.6667, 0.2325], ["Ga", 0.3333, 0.1667, 0.2325], ["Ga", 0.5, 0.5, 0.2325], ["Ga", 0.6667, 0.8333, 0.2325], ["Ga", 0.5, 0.0, 0.2325], ["Ga", 0.6667, 0.3333, 0.2325], ["Ga", 0.8333, 0.6667, 0.2325], ["Ga", 0.8333, 0.1667, 0.2325], ["N", 0.1667, 0.6667, 0.2468], ["N", 0.3333, 1.0, 0.2468], ["N", 0.1667, 0.1667, 0.2468], ["N", 0.3333, 0.5, 0.2468], ["N", 0.5, 0.8333, 0.2468], ["N", 0.5, 0.3333, 0.2468], ["N", 0.6667, 0.6667, 0.2468], ["N", 0.8333, 1.0, 0.2468], ["N", 0.6667, 0.1667, 0.2468], ["N", 0.8333, 0.5, 0.2468], ["N", 0.0, 0.8333, 0.2468], ["N", 1.0, 0.3333, 0.2468], ["H", 0.3333, 1.0, 0.2697], ["H", 0.1667, 0.1667, 0.2697], ["H", 0.3333, 0.5, 0.2697], ["H", 0.5, 0.8333, 0.2697], ["H", 0.6667, 0.6667, 0.2697], ["H", 0.6667, 0.1667, 0.2697], ["H", 0.8333, 0.5, 0.2697], ["H", 0.0, 0.8333, 0.2697], ["H", 1.0, 0.3333, 0.2697], ["O", 0.3024, 0.1571, 0.6693], ["Hf", 0.4041, 0.9708, 0.7684], ["Hf", 0.3077, 0.4407, 0.8569], ["O", 0.8035, 0.1405, 0.9618], ["Ta", 0.1546, 0.0582, 0.8176], ["O", 0.5395, 0.6786, 0.7202], ["O", 0.6729, 0.9768, 0.7221], ["O", 0.2253, 0.8059, 0.7831], ["O", 0.6425, 0.3801, 0.8146], ["Ta", 0.9455, 0.2698, 0.9388], ["O", 0.679, 0.7073, 0.7735], ["O", 0.3302, 0.6791, 0.959], ["O", 0.3305, 0.6526, 0.6698], ["O", 0.2755, 0.5213, 0.8166], ["O", 0.5057, 0.5038, 0.8304], ["Ta", 0.6266, 0.8312, 0.7507], ["O", 0.2186, 0.2353, 0.8328], ["Hf", 0.8262, 0.0091, 0.6952], ["O", 0.9754, 0.9749, 0.8402], ["O", 0.3106, 0.8419, 0.7261], ["O", 0.8072, 0.2763, 0.7656], ["Hf", 0.365, 0.2331, 0.7494], ["O", 0.0009, 0.9059, 0.7855], ["Hf", 0.9811, 0.4832, 0.8727], ["O", 0.8224, 0.5832, 0.7782], ["O", 0.12, 0.4195, 0.87], ["O", 0.0344, 0.9841, 0.9585], ["O", 0.3128, 0.2128, 0.9597], ["O", 0.2518, 0.5432, 0.7354], ["Hf", 0.2157, 0.4337, 0.776], ["O", 0.9894, 0.4577, 0.6664], ["Ta", 0.5021, 0.8333, 0.867], ["O", 0.0086, 0.0415, 0.6691], ["O", 0.1125, 0.5441, 0.7813], ["O", 0.8737, 0.3463, 0.9108], ["O", 0.8897, 0.6703, 0.957], ["Hf", 0.5896, 0.5008, 0.791], ["O", 0.0266, 0.7498, 0.7383], ["O", 0.0521, 0.2436, 0.7819], ["O", 0.9819, 0.4832, 0.7274], ["O", 0.969, 0.4447, 0.9612], ["Hf", 0.056, 0.8184, 0.9244], ["Hf", 0.1524, 0.6693, 0.7444], ["O", 0.4829, 0.9905, 0.9609], ["Hf", 0.3241, 0.9838, 0.6954], ["O", 0.1685, 0.0257, 0.9064], ["Hf", 0.7036, 0.6687, 0.6932], ["Ta", 0.9183, 0.3368, 0.6977], ["O", 0.8261, 0.651, 0.6655], ["O", 0.7834, 0.3852, 0.8586], ["O", 0.5052, 0.4968, 0.9562], ["O", 0.3926, 0.6417, 0.8714], ["Ta", 0.4749, 0.3712, 0.924], ["O", 0.7686, 0.983, 0.7767], ["Hf", 0.6286, 0.455, 0.8587], ["Hf", 0.6318, 0.2025, 0.8337], ["O", 0.5229, 0.0306, 0.8666], ["Ta", 0.8384, 0.8345, 0.8629], ["O", 0.5472, 0.0899, 0.7974], ["Hf", 0.7717, 0.4267, 0.7449], ["Hf", 0.2191, 0.6767, 0.8167], ["O", 0.662, 0.3574, 0.9602], ["Ta", 0.3648, 0.8392, 0.9379], ["O", 0.8278, 0.8518, 0.7245], ["O", 0.7136, 0.8445, 0.6682], ["O", 0.4797, 0.0245, 0.6693], ["O", 0.6733, 0.4648, 0.9067], ["O", 0.3098, 0.3395, 0.7181], ["O", 0.4984, 0.8534, 0.9101], ["O", 0.9888, 0.1562, 0.9145], ["O", 0.9955, 0.2068, 0.7113], ["O", 0.2781, 0.3144, 0.9114], ["Ta", 0.8568, 0.1691, 0.7879], ["O", 0.4517, 0.1937, 0.9152], ["O", 0.2068, 0.3552, 0.6687], ["O", 0.3822, 0.403, 0.7754], ["O", 0.7827, 0.6606, 0.8482], ["O", 0.406, 0.8208, 0.8313], ["O", 0.8993, 0.8285, 0.9008], ["O", 0.2875, 0.0983, 0.784], ["O", 0.8241, 0.1617, 0.6685], ["Ta", 0.8898, 0.7646, 0.7589], ["O", 0.4371, 0.1072, 0.7344], ["O", 0.1929, 0.0763, 0.7218], ["O", 0.4756, 0.4577, 0.8848], ["O", 0.4758, 0.8258, 0.7683], ["O", 0.5726, 0.3596, 0.7566], ["O", 0.1732, 0.8531, 0.6696], ["O", 0.518, 0.5305, 0.6711], ["O", 0.744, 0.3093, 0.7059], ["O", 0.0743, 0.6395, 0.8446], ["O", 0.6837, 0.8637, 0.8607], ["Hf", 0.365, 0.0642, 0.881], ["O", 0.7552, 0.5807, 0.7243], ["O", 0.1109, 0.2922, 0.9611], ["Ta", 0.1684, 0.1853, 0.6927], ["Ta", 0.148, 0.1513, 0.9322], ["O", 0.2621, 0.8623, 0.9046], ["O", 0.1871, 0.8296, 0.959], ["O", 0.9906, 0.6244, 0.9061], ["Hf", 0.3595, 0.5386, 0.6982], ["Hf", 0.8238, 0.4835, 0.9348], ["O", 0.8102, 0.1845, 0.8265], ["O", 0.4889, 0.2383, 0.857], ["O", 0.2333, 0.9903, 0.8435]]}, "definitions": "The barrier for holes is the channel's valence edge less the insulator's, and that for electrons is the insulator's conduction edge less the channel's. By our own rule, the glass's valence edge passes over one filled level for every 20 anions, which in oxides usually puts it 0.2 to 0.7 eV under the highest, and with nitrogen can put it further. Its conduction edge passes over up to as many empty levels that are spread over fewer than ten atoms.", "run_times": ["r²SCAN and HSE06 on the channel's crystal (4 atoms): 11 s on 16 vCPUs (Intel Xeon).", "melt, quench and vibrations of the glass with PET-MAD, 6 runs (96 atoms): 2,324 to 2,488 s each on 4 vCPUs (AMD EPYC).", "r²SCAN relaxation of the glass in the DFT code, 6 runs (96 atoms): 133 to 468 s each on 16 vCPUs (AMD EPYC, Intel Xeon).", "levels of the glass in the DFT code, once with HSE06 and twice with dielectric-dependent PBE0, 6 runs (96 atoms): 323 to 641 s each on 16 vCPUs (AMD EPYC, Intel Xeon).", "melt and quench of the insulator on the channel with PET-MAD, 10 runs (273 atoms): 571 to 1,569 s each on 16 vCPUs (AMD EPYC, Intel Xeon).", "r²SCAN relaxation of the stack in the DFT code, 10 runs (363 atoms): 396 to 597 s each on 16 vCPUs (AMD EPYC, Intel Xeon)."]}